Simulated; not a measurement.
{"formula": "Sr2PdAu3Sb4", "space_group": "P-4m2", "property": "Mössbauer parameters", "of": {"nucleus": "121Sb"}, "method": {"name": "r²SCAN+rVV10", "program": "dft", "known_error": "In our tests its isomer shifts missed 16 measured ones by 0.5 mm/s on average, and its quadrupole couplings missed 83 measured ones of various elements, three of them Sb's, by 10% in the median."}, "notes": ["The parameters are for atoms at rest. Velocities are for the γ ray of 37.13 keV. The coupling is eQVzz, for the ground level's tabulated quadrupole moment Q of −543 mb (Stone, IAEA, INDC(NDS)-0833, 2021). A site's number counts its element's sites in the structure's order.", "The isomer shift is against InSb, from the density at the nucleus by a straight line that is fitted to the measured shifts of 16 sites. In our tests that line put InSb itself at +0.47 mm/s, and not at zero. How well it ranks similar crystals hasn't been tested.", "Spin–orbit coupling is left out, which can move the gradients at and beside Au and Sb. In our tests it moved some heavy elements' by next to nothing, and Bi's in Bi₂Se₃ by over half."], "structure": {"cell": {"a": 4.675, "c": 11.374}, "sites": [["Sr", "2g", 0, 0.5, 0.2347], ["Pd", "1a", 0, 0, 0], ["Au", "1b", 0.5, 0.5, 0], ["Au", "2g", 0, 0.5, 0.6431], ["Sb", "1c", 0.5, 0.5, 0.5], ["Sb", "1d", 0, 0, 0.5], ["Sb", "2g", 0, 0.5, 0.8753]], "relaxed_in": "r²SCAN+rVV10", "starting_structure": "a calculated one from the Alexandria database"}, "values": {"sites": {"Sb1": {"isomer_shift_mm_per_s": -2.5, "quadrupole_coupling_mm_per_s": 8.55, "Vzz_1e21_V_per_m2": -19.5, "asymmetry": 0, "Vzz_axis": "along c"}, "Sb2": {"isomer_shift_mm_per_s": -2.64, "quadrupole_coupling_mm_per_s": 9.03, "Vzz_1e21_V_per_m2": -20.6, "asymmetry": 0, "Vzz_axis": "along c"}, "Sb3": {"isomer_shift_mm_per_s": 1.25, "quadrupole_coupling_mm_per_s": 3.48, "Vzz_1e21_V_per_m2": -7.94, "asymmetry": 0.06, "Vzz_axis": "at right angles to c"}}, "mean_isomer_shift_mm_per_s": -0.66}, "ground_state": {"method": "r²SCAN+rVV10", "program": "dft", "energy_above_hull_meV_per_atom": 85, "magnetic_order": "none"}, "notes_on_the_results": {"notes": ["By Löwdin's projections, Sb1's valence shell holds 1.78 s and 3.48 p electrons, of which the p orbital along the axis of Vzz holds 1.33 electrons, and the two across it 1.07 each on average; Sb2's valence shell holds 1.78 s and 3.46 p electrons, of which the p orbital along the axis of Vzz holds 1.33 electrons, and the two across it 1.07 each on average; Sb3's valence shell holds 1.56 s and 3.72 p electrons, of which the p orbital along the axis of Vzz holds 1.27 electrons, and the two across it 1.23 each on average. These counts move charge from anions to cations, so they compare only between sites with like neighbours, and to about 0.03 electron. In our tests such counts followed large changes of a gradient, but not always those of about 10%. In a few test crystals an s electron was worth about −19 mm/s of shift, and a p electron +1."]}, "run_times": {"this_property": ["r²SCAN+rVV10 single point with electric field gradients, 2 runs (10 atoms): 19 s (768 k-points) and 30 s (1,620 k-points) on 16 vCPUs (AMD EPYC).", "r²SCAN+rVV10 single point (10 atoms, 384 k-points): 60 s on 4 vCPUs (AMD EPYC).", "Together these used 17 vCPU-minutes."]}}